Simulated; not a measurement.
{"formula": "La4CuAu2Sb8", "space_group": "I-42m", "property": "Mössbauer parameters", "of": {"nucleus": "121Sb"}, "method": {"name": "r²SCAN+rVV10", "program": "dft", "known_error": "In our tests its isomer shifts missed 16 measured ones by 0.5 mm/s on average, and its quadrupole couplings missed 83 measured ones of various elements, three of them Sb's, by 10% in the median."}, "notes": ["The parameters are for atoms at rest. Velocities are for the γ ray of 37.13 keV. The coupling is eQVzz, for the ground level's tabulated quadrupole moment Q of −543 mb (Stone, IAEA, INDC(NDS)-0833, 2021). A site's number counts its element's sites in the structure's order.", "The isomer shift is against InSb, from the density at the nucleus by a straight line that is fitted to the measured shifts of 16 sites. In our tests that line put InSb itself at +0.47 mm/s, and not at zero. How well it ranks similar crystals hasn't been tested.", "Spin–orbit coupling is left out, which can move the gradients at and beside Au and Sb. In our tests it moved some heavy elements' by next to nothing, and Bi's in Bi₂Se₃ by over half."], "values": {"sites": {"Sb1": {"isomer_shift_mm_per_s": -1.3, "quadrupole_coupling_mm_per_s": 17.62, "Vzz_1e21_V_per_m2": -40.2, "asymmetry": 0, "Vzz_axis": "along c"}, "Sb2": {"isomer_shift_mm_per_s": -1.22, "quadrupole_coupling_mm_per_s": 18.12, "Vzz_1e21_V_per_m2": -41.3, "asymmetry": 0.02, "Vzz_axis": "along c"}, "Sb3": {"isomer_shift_mm_per_s": 0.63, "quadrupole_coupling_mm_per_s": 6.49, "Vzz_1e21_V_per_m2": -14.8, "asymmetry": 0.78, "Vzz_axis": "at 40° to its shortest bond (to Cu)"}}, "mean_isomer_shift_mm_per_s": -0.31}, "structure": {"cell": {"a": 6.318, "c": 20.369}, "sites": [["La", "8i", 0.2506, 0.2506, 0.1232], ["Cu", "2a", 0, 0, 0], ["Au", "4c", 0, 0.5, 0], ["Sb", "4d", 0, 0.5, 0.25], ["Sb", "4e", 0, 0, 0.2498], ["Sb", "8i", 0.2483, 0.2483, 0.923]], "relaxed_in": "r²SCAN+rVV10", "starting_structure": "a calculated one, made by putting other elements into a structure from the Materials Project or the Crystallography Open Database and relaxing it with the learned potential PET-OMat"}, "ground_state": {"method": "r²SCAN+rVV10", "program": "dft", "energy_above_hull_meV_per_atom": 21, "magnetic_order": "none"}, "notes_on_the_results": {"notes": ["By Löwdin's projections, Sb1's valence shell holds 1.68 s and 3.37 p electrons, of which the p orbital along the axis of Vzz holds 1.38 electrons, and the two across it 1.00 each on average; Sb2's valence shell holds 1.68 s and 3.38 p electrons, of which the p orbital along the axis of Vzz holds 1.38 electrons, and the two across it 1.00 each on average; Sb3's valence shell holds 1.60 s and 3.75 p electrons, of which the p orbital along the axis of Vzz holds 1.31 electrons, and the two across it 1.22 each on average. These counts move charge from anions to cations, so they compare only between sites with like neighbours, and to about 0.03 electron. In our tests such counts followed large changes of a gradient, but not always those of about 10%. In a few test crystals an s electron was worth about −19 mm/s of shift, and a p electron +1."]}, "run_times": {"this_property": ["r²SCAN+rVV10 single point with electric field gradients, 2 runs (15 atoms): 26 s (243 k-points) and 42 s (512 k-points) on 16 vCPUs (AMD EPYC).", "r²SCAN+rVV10 single point (15 atoms, 243 k-points): 34 s on 16 vCPUs (AMD EPYC).", "Together these used 27 vCPU-minutes."]}}